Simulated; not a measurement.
{"formula": "LaAg5Al7", "space_group": "Imm2", "property": "relaxed structure and formation energy", "method": {"name": "r²SCAN", "program": "dft", "known_error": "On alloys and other crystals with few anions or none in our tests, it missed measured formation enthalpies by 0.05 eV per atom and volumes by 1.5% on average. Its competing phases and elements may have used one too. Put on one zero, their energies agreed within 0.13 meV per atom in nine of ten, but about one magnetic run in fifty ended in another state."}, "notes": ["A learned potential took the relaxation's first steps, and DFT finished it. No distortion of lower symmetry was looked for, except any that an order of spins or orbitals brings, so the crystal may be unstable against one.", "The hull is built from a list of measured and predicted phases of these elements, in the same method. Most of those were relaxed by a learned potential and then loosely by DFT, which in a few left the potential's cell as it was.", "In our tests the cohesive energies of 22 transition metals missed by 0.4 eV per atom on average, and a compound carries its elements' errors in proportion.", "The states at the Fermi level are averaged over about 0.1 eV.", "A label such as Ag1 counts that element's sites, in the structure's order.", "The formation energy is relative to double hcp La, fcc Ag and fcc Al.", "Our list of phases has no other structure of this formula, so none was compared."], "structure": {"cell": {"a": 5.503, "b": 9.294, "c": 9.126}, "sites": [["La", "2a", 0, 0, 0], ["Ag", "2b", 0, 0.5, 0.2834], ["Ag", "8e", 0.2485, 0.2576, 0.7475], ["Al", "2a", 0, 0, 0.3557], ["Al", "2a", 0, 0, 0.6455], ["Al", "2b", 0, 0.5, 0.7259], ["Al", "4d", 0, 0.2794, 0.4955], ["Al", "4d", 0, 0.3549, 0.0049]], "relaxed_in": "r²SCAN", "before_relaxation": {"source": "a calculated one from the Alexandria database", "space_group": "Imm2", "cell": {"a": 5.555, "b": 9.396, "c": 9.172}, "sites": [["La", "2a", 0, 0, 0], ["Ag", "2b", 0, 0.5, 0.2824], ["Ag", "8e", 0.2487, 0.2585, 0.7466], ["Al", "2a", 0, 0, 0.3556], ["Al", "2a", 0, 0, 0.646], ["Al", "2b", 0, 0.5, 0.7233], ["Al", "4d", 0, 0.284, 0.4945], ["Al", "4d", 0, 0.3538, 0.004]]}}, "values": {"formation_energy_eV_per_atom": -0.209, "energy_above_hull_meV_per_atom": 2, "cohesive_energy_eV_per_atom": 3.55, "band_gap_eV": 0.0, "states_at_fermi_level_per_eV_per_atom": 0.25, "unenhanced_sommerfeld_coefficient_mJ_per_K2_per_mol_of_atoms": 0.59, "density_g_per_cm3": 6.17, "volume_Å3_per_atom": 17.95, "magnetic_order": "none", "dimensions_of_bonding": 3, "is_polar": true, "nearest_neighbours_Å": {"Ag–Al": 2.64, "Al–Al": 2.65, "Ag–Ag": 2.73, "La–Al": 3.24}, "neighbours": {"La": "10 Al at 3.24 to 3.44 Å and 10 Ag (2 at 3.39, 4 at 3.48 and 4 at 3.59 Å)", "Ag1": "4 Ag at 2.78 Å, 6 Al (2 at 2.82, 2 at 2.88 and 2 at 3.03 Å) and 2 La at 3.39 Å [distorted icosahedron]", "Ag2": "7 Al at 2.64 to 2.91 Å, 3 Ag (1 at 2.73, 1 at 2.77 and 1 at 2.78 Å) and 2 La at 3.48 and 3.59 Å [icosahedron]", "Al1": "5 Al (1 at 2.65, 2 at 2.89 and 2 at 3.00 Å), 4 Ag at 2.82 Å and 1 La at 3.25 Å", "Al2": "3 Al (1 at 2.65 and 2 at 2.94 Å), 6 Ag (4 at 2.91 and 2 at 3.03 Å) and 1 La at 3.24 Å", "Al3": "4 Ag at 2.64 Å, 6 Al (2 at 2.88, 2 at 2.94 and 2 at 3.00 Å) and 2 La at 3.44 Å [distorted icosahedron]", "Al4": "5 Ag (4 at 2.68 and 1 at 2.82 Å), 5 Al (1 at 2.89, 2 at 2.94 and 2 at 3.02 Å) and 2 La at 3.43 Å [distorted icosahedron]", "Al5": "4 Al (1 at 2.70, 1 at 2.88 and 2 at 3.02 Å), 5 Ag (2 at 2.81, 2 at 2.86 and 1 at 2.88 Å) and 1 La at 3.30 Å"}, "lowest_mixture_of_other_formulas": [{"formula": "LaAg2Al3", "space_group": "P6/mmm", "share_of_atoms": 0.462, "formation_energy_eV_per_atom": -0.414, "structure_is_from": "Alexandria"}, {"formula": "Ag3Al", "space_group": "R3", "share_of_atoms": 0.308, "formation_energy_eV_per_atom": -0.064, "structure_is_from": "the Materials Project"}, {"formula": "Al", "share_of_atoms": 0.231}], "energy_above_that_mixture_meV_per_atom": 2}, "notes_on_the_results": {"notes": ["The relaxed crystal is itself among the listed phases, one from Alexandria.", "No lower state came from starting with parallel spins."]}, "run_times": {"relaxation_and_ground_state": ["The learned potential PET-MAD, first guess at the structure, which DFT may not use (13 atoms): 9 s on 4 vCPUs (Intel Xeon).", "r²SCAN single point, 4 runs (13 atoms): from 17 s (160 k-points, light settings) to 30 s (160 k-points, spin-polarised, light settings) on 4 vCPUs (AMD EPYC), summing to 97 s.", "r²SCAN single point (13 atoms, 384 k-points): 13 s on 16 vCPUs (AMD EPYC).", "r²SCAN relaxation, 2 runs (13 atoms): 18 s (160 k-points, 5 steps) and 19 s (384 k-points, 4 steps) on 16 vCPUs (AMD EPYC).", "r²SCAN single point with band energies (13 atoms, 180 k-points, bands at 182 k-points): 22 s on 16 vCPUs (AMD EPYC).", "Together these used 26 vCPU-minutes."]}}